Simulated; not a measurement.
{"series": "Capture at the (0/-1) level of Si_Ga in wurtzite GaN, alone and with a neighbouring defect", "what_changes": "the neighbour", "about": "These values are gathered from the members' own records, and the series may have further members that aren't given here. A pair of members is compared in the methods that have both. The methods disagree on it if two put it in opposite orders, each by more than any stated margin, and it's otherwise too close to tell if one is within that margin. Signs are counted likewise. A percentage is null where the mean size is within the margin. Agreement between methods doesn't show that they're right.", "quantities": [{"quantity": "the level above the valence band, in eV", "methods_and_checks": ["DFT, in supercells of 120 to 224 sites, with the screened hybrid HSE06, r²SCAN with 1/ε∞ of exact exchange (DD-r²SCAN), the middle-range hybrid HISS and plain r²SCAN. Each has its own band edges and its own curves, along the line between the two charges' minima. A small v is a vacancy. HSE06's levels passed their lab check, missing 55 measured ones, mostly in Si, Ge and GaN, by 0.13 eV on average (10% of the gap), while HISS's and r²SCAN's failed it. HSE06's differences within a host missed by 0.14 eV, nearly their own mean size, its only three in oxides were about 0.4 eV too shallow, and no gate oxide or silicon nitride was checked."], "members": [{"member": "Si_Ga–v_Ga", "note": "Its own record has further notes.", "DD-r²SCAN": 1.78, "HISS": 1.93, "r²SCAN": 1.01}, {"member": "Li_Ga–Si_Ga", "note": "Its own record has further notes.", "DD-r²SCAN": 1.09, "HISS": 1.23, "r²SCAN": 0.35}]}, {"quantity": "the mean of the two charges' relaxation energies, in eV", "methods_and_checks": ["DFT, in supercells of 120 to 224 sites, with the screened hybrid HSE06, r²SCAN with 1/ε∞ of exact exchange (DD-r²SCAN), the middle-range hybrid HISS and plain r²SCAN. Each has its own band edges and its own curves, along the line between the two charges' minima. A small v is a vacancy. These missed their lab check: 20 in HSE06, mostly in GaN, were too large by 0.17 eV on average (53% of their mean), as an offset and not a factor, though changes within a host were good to 28%."], "members": [{"member": "Si_Ga–v_Ga", "note": "Its own record has further notes.", "HISS": 0.72, "r²SCAN": 0.35}, {"member": "Li_Ga–Si_Ga", "note": "Its own record has further notes. r²SCAN's rests on an extended curve.", "DD-r²SCAN": 0.76, "HISS": 0.9, "r²SCAN": 0.46}]}, {"quantity": "the classical barrier to capturing an electron, in eV, where the level is in the gap and the curves give one under 2.5", "methods_and_checks": ["DFT, in supercells of 120 to 224 sites, with the screened hybrid HSE06, r²SCAN with 1/ε∞ of exact exchange (DD-r²SCAN), the middle-range hybrid HISS and plain r²SCAN. Each has its own band edges and its own curves, along the line between the two charges' minima. A small v is a vacancy. These missed their lab check: half of 16 in HSE06 were 0.12 to 2.3 eV where the measured activation energy is under 0.09, so a high one doesn't show that the real capture is slow."], "members": [{"member": "Si_Ga–v_Ga", "note": "Its own record has further notes. HSE06's is 0.5 to 1.3, by where the extension begins. DD-r²SCAN's, HISS's and r²SCAN's rest on an extended curve. In HSE06 the range of the electron's barrier includes an extension from a point at which two orbitals seem to mix, which tends to be too high."}, {"member": "Li_Ga–Si_Ga", "note": "Its own record has further notes."}]}, {"quantity": "the classical barrier to capturing a hole, in eV, where the level is in the gap and the curves give one under 2.5", "methods_and_checks": ["DFT, in supercells of 120 to 224 sites, with the screened hybrid HSE06, r²SCAN with 1/ε∞ of exact exchange (DD-r²SCAN), the middle-range hybrid HISS and plain r²SCAN. Each has its own band edges and its own curves, along the line between the two charges' minima. A small v is a vacancy. These missed their lab check: half of 16 in HSE06 were 0.12 to 2.3 eV where the measured activation energy is under 0.09, so a high one doesn't show that the real capture is slow."], "members": [{"member": "Si_Ga–v_Ga", "note": "Its own record has further notes. HSE06's is not found, as the level stops moving. HISS's rests on an extended curve. In HSE06 the carrier moves to other atoms on the way to the valence band, and the curves follow it."}, {"member": "Li_Ga–Si_Ga", "note": "Its own record has further notes. HSE06's, HISS's and r²SCAN's rest on an extended curve.", "HISS": 0.06, "r²SCAN": 0.0}]}]}